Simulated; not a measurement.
{"formula": "CdS", "space_group": "Fm-3m", "property": "dielectric response", "method": {"name": "r²SCAN perturbation theory, at 0 K", "program": "dft", "known_error": "In our tests against measurements, in r²SCAN, electronic permittivities of main-group and closed-shell compounds were typically 4% too high (65 crystals), and static ones from 20 to 40 were 16% off (20, mostly measured at room temperature)."}, "notes": ["In our tests on crystals that have gaps under 1.5 eV and no Pb or Bi, the electronic permittivity was up to 40% off.", "The indices and the reflectance, at normal incidence, hold well below the gap and above the vibrations, and the polarisability is by Clausius and Mossotti's relation.", "The listed frequencies are harmonic, at Γ and transverse, with each degenerate set given once. Stability away from Γ wasn't calculated.", "The remaining notes are on the crystal's structure and ground state.", "A real form can lie above another if it is made at high pressure or temperature. DFT can also misrank two forms, as r²SCAN puts rutile above anatase, and hcp Co above bcc."], "caution": "The crystal's structure or ground state is in some doubt; see the notes after the results.", "structure": {"cell": {"a": 5.453}, "sites": [["Cd", "4a", 0, 0, 0], ["S", "4b", 0.5, 0.5, 0.5]], "relaxed_in": "r²SCAN", "starting_structure": "a calculated one from the Materials Project"}, "values": {"static_permittivity": 29.0, "electronic_permittivity": 7.77, "ionic_permittivity": 21.2, "refractive_index": 2.79, "principal_refractive_indices": [2.787, 2.787, 2.787], "birefringence": 0.0, "reflectance_below_the_gap": 0.223, "electronic_polarisability_Å3_per_formula_unit": 6.71, "static_permittivity_tensor": [[29.0, 0, 0], [0, 29.0, 0], [0, 0, 29.0]], "electronic_permittivity_tensor": [[7.77, 0, 0], [0, 7.77, 0], [0, 0, 7.77]], "born_charges_e": [{"site": "Cd", "mean": 2.89}, {"site": "S", "mean": -2.89}], "infrared_active_frequencies_cm-1": [138], "permittivity_that_each_adds": [21.2], "other_optical_frequencies_cm-1": [], "highest_polar_longitudinal_frequency_cm-1": 268}, "measured": ["Measured on CdS (P63mc): electronic permittivity 5.38.", "Measured on CdS (wurtzite, P63mc): electronic permittivity 5.2 (averaged).", "Measured on CdS (P63mc): electronic permittivity 5.26.", "Measured on CdS (F-43m): highest zone-centre phonon 246 cm⁻¹ (film, 4.1 nm, 100 K, in situ resonant Raman).", "Measured on CdS (greenockite, P63mc): refractive index 2.506 (at 589 nm).", "Measured on CdS (P63mc): refractive index 2.44.", "Measured on CdS (greenockite, P63mc): refractive index 2.5.", "Measured on CdS (P63mc): size of the birefringence 0.018 (single crystal, at 650 nm).", "Measured on CdS (P63mc): size of the birefringence 0.017 (single crystal, at 1400 nm).", "Measured on CdS (hexagonal, P63mc): static permittivity 8.9 (single crystal).", "Measured on CdS (P63mc): static permittivity 8.9 (300 K).", "Measured on CdS (P63mc): static permittivity 9.53 (single crystal, SAW substrate).", "Measured on CdS (phase not stated): zone-centre LO phonon 37.9 meV (mode labelled Gamma15).", "Measured on CdS (P63mc): zone-centre LO phonon 305 cm⁻¹ (bulk value, Raman)."], "ground_state": {"method": "r²SCAN", "program": "dft", "energy_above_hull_meV_per_atom": 80, "magnetic_order": "none"}, "notes_on_the_results": {"notes": ["The ions' part of the static permittivity comes from the vibration at 138 cm⁻¹, whose kinetic energy is 78% S and 22% Cd.", "The structure's symmetry forbids piezoelectricity.", "The remaining notes are on the crystal's structure and ground state.", "The crystal lies 80 meV per atom above another structure of this formula, a measured one (COD 1011054) in space group P6_3mc.", "At its size, the gap in r²SCAN is typically 20 to 40% too narrow, by our tests, and can be under half the real one."]}, "run_times": {"this_property": ["r²SCAN DFPT Γ-point phonons, permittivity and Born charges with their ground state (2 atoms, 7×7×7 k-mesh, 8×8×8 k-mesh for the field's response in a reduced basis): 23 s on 4 vCPUs (AMD EPYC)."]}}